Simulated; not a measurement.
{"formula": "BP", "space_group": "F-43m", "property": "orbital make-up of the electronic states", "method": {"name": "r²SCAN, with Löwdin's projections of the states", "program": "our DFT code", "known_error": "In our tests on 61 crystals, our DFT code and VASP agreed within 0.05 eV on a centre and 1 point on a share nine times in ten, but another choice of orbitals often changes a share by 10 to 60% of itself, and typically moves a centre by 0.1 eV, or by 0.3 for an early metal's d and 0.7 for a metal's p."}, "notes": ["Our DFT code projects the states on free atoms' orbitals, made orthogonal by Löwdin's method, and our own script averages over energy, so counts and shares are approximate.", "A shell's centre is the mean energy of the middle 80% of its filled states, over all its element's atoms, and its marks are the means around their 10% and 90% points. Its count includes its share of the bonds, so a formally empty shell has one too.", "Energies are from the valence-band top, and states are counted down to −17 eV. A shell may have gaps between its marks, so its centre is a mean and needn't be a level. Weight in a distant band can pull a mark far out, and the centre too.", "The shares of the highest filled and the lowest empty state are means over any states that are degenerate with them. Those within 0.3 eV can differ, since a flatter band nearby can outweigh that state.", "The remaining notes are on the crystal's structure and ground state.", "The gap in r²SCAN is typically 20 to 30% too narrow, by our tests."], "caution": "Some of these results are doubtful; see the notes after them.", "values": {"filled_shells": {"B 2p": {"electrons_per_atom": 2.7, "centre_eV": -5.23, "lower_mark_eV": null, "upper_mark_eV": -1.8}, "P 3p": {"electrons_per_atom": 3.1, "centre_eV": -5.03, "lower_mark_eV": -9.6, "upper_mark_eV": -2.0}}, "shares_within_0.3_eV_of_the_valence_band_top_percent": {"B 2p": 54, "P 3p": 43, "the rest": 4}, "shares_within_0.3_eV_of_the_conduction_band_bottom_percent": {"P 3p": 28, "B 2p": 17, "the rest": 54}, "shares_of_the_highest_filled_state_percent": {"B 2p": 55, "P 3p": 41, "the rest": 3}, "shares_of_the_lowest_empty_state_percent": {"P 3p": 27, "B 2p": 19, "the rest": 54}}, "structure": {"cell": {"a": 4.537}, "sites": [["B", "4a", 0, 0, 0], ["P", "4c", 0.25, 0.25, 0.25]], "relaxed_in": "r²SCAN", "starting_structure": "a measured one from the Crystallography Open Database"}, "ground_state": {"method": "r²SCAN", "program": "our DFT code", "energy_above_hull_meV_per_atom": 0, "magnetic_order": "none"}, "notes_on_the_results": {"notes": ["Part of B 2p lies far down, among the s bands, which pull its lower mark down to −12.4 eV, so that isn't given as a value.", "The rest of the states lies in shells that aren't named, such as most elements' outer s, or in no orbital, as between the atoms. At the conduction-band bottom it is so large that the named shells are a poor description."]}, "run_times": {"this_property": ["Our DFT code, r²SCAN single point with density of states (2 atoms, 10×10×10 k-mesh, 21×21×21 k-mesh for the density of states): 2 s on 4 vCPUs (AMD EPYC)."]}}